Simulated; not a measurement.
{"formula": "SrAu2F12", "space_group": "P-4m2", "property": "band gap under pressure", "method": {"name": "r²SCAN+rVV10, from cells of slightly less and more volume with the shape and atoms relaxed, at 0 K", "program": "dft", "known_error": "In our tests of r²SCAN on nine mostly stiff crystals without moments, the gap's dE/d ln V was on average 1.0 eV from the measured one and its dE/dP 7 meV per GPa, though a soft crystal's error per GPa can be many times that."}, "notes": ["Its molecules, chains or layers are only weakly bound to one another, so the modulus, and any slope per GPa, is rough.", "The slopes leave out spin–orbit coupling, which can change them.", "The remaining notes are on the crystal's structure and ground state.", "In our tests on compounds of Rh, Ir, Pd, Pt or Au with oxygen or a halogen, the gap in r²SCAN+rVV10 was typically 30 to 50% narrower than HSE06's, which may itself be too wide.", "With spin–orbit coupling a gap in r²SCAN+rVV10 is usually too narrow, so it needn't be nearer the real one than the gap without."], "caution": "Some of these results are doubtful; see the notes after them.", "structure": {"cell": {"a": 6.08, "c": 6.505}, "sites": [["Sr", "1a", 0, 0, 0], ["Au", "2g", 0, 0.5, 0.2587], ["F", "2g", 0, 0.5, 0.549], ["F", "2g", 0, 0.5, 0.9637], ["F", "8l", 0.2087, 0.2647, 0.2491]], "relaxed_in": "r²SCAN+rVV10", "starting_structure": "a guess, made by putting other elements into another crystal's structure, and relaxing or resizing it with learned potentials"}, "values": {"gap_slope_with_pressure_meV_per_GPa": -73.3, "gap_slope_with_log_volume_eV": 1.33, "least_direct_gap_slope_with_log_volume_eV": 1.33, "hydrostatic_bulk_modulus_GPa": 18.1}, "ground_state": {"method": "r²SCAN+rVV10", "program": "dft", "energy_above_hull_meV_per_atom": 0, "band_gap_eV": 2.28, "band_gap_with_spin_orbit_eV": 2.18, "magnetic_order": "none"}, "notes_on_the_results": {"notes": ["With 2% less and more volume (steps of 0.02 in ln V), and the shape and atoms relaxed, the pressure changes by +0.40 and −0.32 GPa, which is a bulk modulus of 18.1 GPa. Each 1% of volume changes a by 0.29% and c by 0.42%.", "The r²SCAN+rVV10 gap changes by −27 meV when squeezed and by +26 meV when stretched, so dE/d ln V is 1.33 eV and dE/dP is −73.3 meV per GPa.", "The gap stays direct, so the least direct gap has nearly the same slope.", "A small strain leads to a lower energy, so the structure may be unstable, and these results are for it with its symmetry kept."]}, "run_times": {"this_property": ["r²SCAN+rVV10 relaxation in a fixed cell, 7 runs (15 atoms, 150 k-points): from 8 s (1 step) to 20 s (5 steps) on 16 vCPUs (AMD EPYC), summing to 98 s.", "r²SCAN+rVV10 single point with band energies, 3 runs (15 atoms, 36 k-points, bands at 52 k-points): 9 to 13 s each on 16 vCPUs (AMD EPYC), summing to 34 s.", "Together these used 35 vCPU-minutes."]}}